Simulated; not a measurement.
{"formula": "Ca2NF", "space_group": "Fd-3m", "property": "lattice thermal conductivity", "of": {"temperature_K": 300}, "method": {"name": "the phonons' Boltzmann equation with three-phonon, four-phonon and isotope scattering, and wave-like tunnelling between branches, on forces from r²SCAN", "program": "The DFT code, phono3py 4.13 and FourPhonon 1.3, with our own scripts for the force constants", "known_error": "In our test of r²SCAN near 300 K on 7 crystals with such strongly damped phonons, it was typically a factor of 1.4 from the measured value, and mostly too low."}, "notes": ["The crystal is taken as perfectly ordered, and any mixing of its elements on one kind of site, as in a solid solution, would usually lower the conductivity, and greatly if their masses differ widely.", "The conductivity is a mean over directions, for the perfect lattice as it is at 0 K, whether or not that survives to this temperature.", "The force constants were fitted to the forces in 40 randomly displaced supercells, with Born charges found by perturbation theory with r²SCAN.", "The strongest bonds set the cubic forces' share, which says little of a loosely held atom.", "The carriers' medians are weighted by the heat that each mode carries, and that of the free path needn't be the product of the other two. These medians follow whichever modes still carry the heat, so more scattering can raise them.", "Branches are counted from the lowest at each wavevector.", "The phonons' mesh has 343 wavevectors, and a listed mode's share of the heat is that of all its equivalent wavevectors together. The modes nearest Γ also stand for the longer waves that the mesh misses, so their shares, and those of the lowest frequencies, depend on the mesh. The four-phonon rates are sampled at random, so the lifetime and share of a mode that is scattered mostly that way can be far off.", "Tunnelling between branches is in the conductivity, and is left out of the shares of the heat and of the medians.", "The grains' walls are taken to scatter every phonon.", "Wavevectors q are in the reciprocal axes of the conventional cell.", "The remaining notes are on the crystal's structure and ground state.", "The gap in r²SCAN is typically 20 to 30% too narrow, by our tests."], "caution": "Some of these results are doubtful; see the notes after them.", "structure": {"origin_choice": 2, "cell": {"a": 9.93}, "sites": [["Ca", "32e", 0.2396, 0.2396, 0.2396], ["N", "16c", 0, 0, 0], ["F", "16d", 0.5, 0.5, 0.5]], "relaxed_in": "r²SCAN", "starting_structure": "a calculated one from the Open Quantum Materials Database"}, "values": {"conductivity_W_per_m_K": 3.8, "isotopically_pure_conductivity_W_per_m_K": 3.9, "conductivity_in_100_nm_grains_W_per_m_K": 2.7, "frequency_below_which_heat_is_carried_in_100_nm_grains_cm-1": {"50%": 90, "90%": 318}, "percent_of_heat_by_the_lowest_three_branches_in_100_nm_grains": 62, "lattice_thermal_diffusivity_mm2_per_s": 1.6, "isochoric_heat_capacity_MJ_per_m3_K": 2.35, "heat_carriers": {"median_free_path_nm": 43, "median_speed_km_per_s": 4.1, "median_lifetime_ps": 11, "percent_of_heat_capacity_that_carries_half_the_heat": 0.31}, "frequency_below_which_heat_is_carried_cm-1": {"50%": 59, "90%": 280}, "percent_of_heat_by_frequency_cm-1": {"0 to 50": 24, "50 to 100": 48, "100 to 150": 5, "150 to 200": 3, "200 to 250": 7, "250 to 300": 4, "300 to 350": 3, "350 to 400": 2, "over 400": 4}, "percent_of_heat_by_branch": {"1": 19, "2": 35, "3": 21, "4": 0, "5": 1, "6": 0, "7 to 48": 23}, "modes_that_carry_the_most_heat": [{"branch": 3, "at": "q = (1/7, 1/7, 1/7)", "equivalent_wavevectors": 8, "frequency_cm-1": 58, "speed_km_per_s": 6.8, "lifetime_ps": 16, "percent_of_heat": 15.6}, {"branch": 1, "at": "q = (2/7, 0, 0)", "equivalent_wavevectors": 6, "frequency_cm-1": 41, "speed_km_per_s": 4.2, "lifetime_ps": 41, "percent_of_heat": 10.8}, {"branch": 2, "at": "q = (2/7, 0, 0)", "equivalent_wavevectors": 6, "frequency_cm-1": 41, "speed_km_per_s": 4.2, "lifetime_ps": 41, "percent_of_heat": 10.8}, {"branch": 2, "at": "q = (2/7, 2/7, 0)", "equivalent_wavevectors": 12, "frequency_cm-1": 59, "speed_km_per_s": 4.3, "lifetime_ps": 23, "percent_of_heat": 10.3}, {"branch": 2, "at": "q = (4/7, 2/7, 0)", "equivalent_wavevectors": 24, "frequency_cm-1": 90, "speed_km_per_s": 3.9, "lifetime_ps": 7.8, "percent_of_heat": 4.7}, {"branch": 3, "at": "q = (3/7, 1/7, 1/7)", "equivalent_wavevectors": 24, "frequency_cm-1": 100, "speed_km_per_s": 5.2, "lifetime_ps": 2.0, "percent_of_heat": 2.5}, {"branch": 2, "at": "q = (3/7, 1/7, 1/7)", "equivalent_wavevectors": 24, "frequency_cm-1": 64, "speed_km_per_s": 3.6, "lifetime_ps": 4.0, "percent_of_heat": 2.4}, {"branch": 2, "at": "q = (4/7, 0, 0)", "equivalent_wavevectors": 6, "frequency_cm-1": 79, "speed_km_per_s": 3.6, "lifetime_ps": 14, "percent_of_heat": 1.9}], "heat_capacity_weighted_anharmonic_linewidth_percent_of_frequency": 4.6, "that_linewidth_without_four_phonon_scattering_percent": 2.8, "cubic_forces_at_classical_thermal_displacements_percent_of_harmonic": 15, "four_phonon_percent_of_heat_carrying_phonons_scattering": 15, "tunnelling_percent_of_conductivity": 14}, "ground_state": {"method": "r²SCAN", "program": "dft", "energy_above_hull_meV_per_atom": 0, "magnetic_order": "none"}, "notes_on_the_results": {"notes": ["The conductivity would be 21% higher without four-phonon scattering, and unchanged in the relaxation-time approximation.", "Our own correction for the longest sound waves, which phono3py's mesh samples poorly, gives 16% of the conductivity.", "Tunnelling isn't calculated again for the mean values without four-phonon scattering, with one isotope of each element and in grains, but is held at 0.52 W/(m K).", "By the fitted force constants, the lowest optical mode at Γ is 112 cm⁻¹, with 93% of its kinetic energy on F; and the lowest mode of the waves that double the cell, at L, is 86 cm⁻¹, moving the atoms mostly across the wavevector, with 82% of its kinetic energy on Ca and 12% on N.", "At 300 K its phonons are strongly damped. Heat then also shifts their frequencies, which is left out, and can change the value by a third or more.", "A separate calculation of its harmonic spectrum, by frozen waves, found no imaginary mode at its own wavevectors."]}, "run_times": {"this_property": ["Drawing of randomly displaced supercells: 1 s on 4 vCPUs (AMD EPYC).", "r²SCAN single point, 32 runs: from 13 s (64 atoms, 2 k-points) to 29 s (48 atoms, 4 k-points) on 4 vCPUs (AMD EPYC), summing to 10 min.", "r²SCAN single point, 12 runs: from 9 s to 25 s (both of those: 80 atoms, 4 k-points) on 16 vCPUs, summing to 3.1 min.", "r²SCAN DFPT permittivity and Born charges with their ground state (16 atoms, 4×4×4 k-mesh, further k-points of its own for the field's response): 15 s on 16 vCPUs (AMD EPYC).", "phono3py and FourPhonon, phonon Boltzmann transport with three-phonon scattering and randomly sampled four-phonon processes, after a fit of force constants to given forces (16 atoms, 343 three-phonon q-points): 45 s on 16 vCPUs (AMD EPYC).", "Together these used 1.8 vCPU-hours."]}}